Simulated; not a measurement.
{"formula": "Ac2In(SH)S4", "space_group": "Cmc2_1", "property": "Bader charges", "method": {"name": "r²SCAN, with Bader's analysis of the density", "program": "our DFT code", "known_error": "In our tests on over 100 crystals, our DFT code's and VASP's mean charges of an element differed by 0.01 e in the median, and by about 0.3 e at most, in perchlorates, where our DFT code's match a calculation with all the electrons."}, "notes": ["Sites are numbered by element in the order of the structure's list, and are given only where an element's atoms differ by 0.05 e or more.", "A Bader charge is not an oxidation state: in a salt it's usually smaller, and in an alloy it also counts how the atoms share the space.", "Our own script averages the atoms' charges, and gives any maximum of the density on a bond between two like atoms of a non-metal or metalloid to those atoms.", "The values leave out spin–orbit coupling.", "The remaining notes are on the crystal's structure and ground state.", "The gap in r²SCAN is typically 20 to 30% too narrow, by our tests."], "values": {"mean_charges_e": {"In": 1.4, "Ac": 2.1, "H": 0.02, "S": -1.13}, "charges_of_unlike_sites_e": {"S1": -1.3, "S2": -0.75, "S3": -1.24, "S4": -1.21, "S5": -1.12}, "mean_basin_volumes_Å3": {"In": 17.0, "Ac": 23.9, "H": 6.0, "S": 28.5}}, "structure": {"cell": {"a": 4.3, "b": 16.881, "c": 11.746}, "sites": [["In", "4a", 0, 0.095, 0], ["Ac", "4a", 0, 0.3666, 0.2102], ["Ac", "4a", 0, 0.3855, 0.8134], ["H", "4a", 0, 0.2288, 0.5103], ["S", "4a", 0, 0.0144, 0.8009], ["S", "4a", 0, 0.1492, 0.5141], ["S", "4a", 0, 0.1883, 0.1714], ["S", "4a", 0, 0.2062, 0.8576], ["S", "4a", 0, 0.4757, 0.5591]], "relaxed_in": "r²SCAN", "starting_structure": "a calculated one from the Alexandria database"}, "ground_state": {"method": "r²SCAN", "program": "our DFT code", "energy_above_hull_meV_per_atom": 0, "magnetic_order": "none"}, "run_times": {"this_property": ["Our DFT code, r²SCAN single point with Bader charges (18 atoms, 120 k-points): 78 s on 4 vCPUs (Intel Xeon)."]}}